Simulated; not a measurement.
{"material": "Fm-3m Cu(100) on P4/nmm CuMnAs(001)", "family": "joints between two conductors", "design": {"substrate": "CuMnAs", "film": "Cu", "fit": 1}, "method": "One abrupt interface between two stoichiometric slabs in vacuum, at 0 K, with the film strained to the substrate. Indices are on the axes of each space group's standard setting. Each crystal was relaxed beforehand in r²SCAN+rVV10 in VASP. The learned potential PET-MAD ranked its faces and endings, and with D3 chose the arrangement, and but for magnetic metals and some other magnets set the film's thinning and inner displacements and each slab's far face, which DFT holds as they are. r²SCAN+rVV10 in our DFT code (PAW, 480 eV, dipole correction) relaxed up to 6 Å on each side of the interface, and the same atoms of each slab alone, for up to three pairs of endings. The values are those of the pair with the highest work of separation less the cost of its two cuts, which is the potential's less what the bare slabs gain in DFT.", "check_against_measurements": {"summary": "The works were compared with published values for 30 pairs. The 6 pairs of solid elements, whose values rest on estimated surface energies, were 0.27 J/m² off (root mean square), but the 24 of a metal on a carbide, nitride or boride, mostly measured as liquid drops and then raised by 28% (the median by which the solid metals' calculated surface energies exceed their liquids' measured surface tensions), were 1.3 J/m² too high on average, and their differences hardly beat predicting none (1.15 against 1.26 J/m²). The work functions of 41 faces, nearly all of elements, were 0.31 eV off, and 0.11 eV too low on average. Works between other compounds, and the distance, are unchecked. About a fifth of the library was added after this comparison: most of its magnets, ordered alloys and semimetals, every crystal of over 24 atoms, and those with Pr, Nd or a noble gas.", "properties": {"work of separation": {"bar": "missed, with an error in a change of 1.18 J/m², against a bar of 0.45 and 1.44 for predicting no change", "least_change_taken_as_resolved": "1.45 J/m²"}, "contact potential": {"bar": "missed, with an error in a change of 0.41 eV, against a bar of 0.30 and 0.82 for predicting no change", "least_change_taken_as_resolved": "0.45 eV"}}}, "warnings": ["r²SCAN often makes a magnetic metal's moments too large, as it may CuMnAs's.", "Nothing tests how far the two crystals would react in time, or whether this interface could be grown. Other faces, endings or oxygen contents can give very different values."], "substrate": {"formula": "CuMnAs", "space_group": "P4/nmm", "lattice_lengths_A": [3.777, 3.777, 6.269], "face": "(001)", "cells_in_the_ending": 1, "outer_planes_before_relaxing": "Cu₂, As at 1.7 Å, Mn at 2.1 Å", "on_the_relaxed_bare_face": "each element's outermost atom lies at a depth of 0.0 Å for Cu, 1.5 Å for As and 2.0 Å for Mn", "space_group_note": "The group is that without the spins. The cell was relaxed in a magnetic order of lower symmetry.", "bare_work_function_eV": 4.68}, "film": {"formula": "Cu", "space_group": "Fm-3m", "lattice_lengths_A": [3.569, 3.569, 3.569], "face": "(100)", "cells_in_the_ending": 1, "outer_planes_before_relaxing": "Cu, Cu at 1.8 Å", "note": "The lattice lengths are the unstrained crystal's, and the bare levels the strained film's.", "bare_work_function_eV": 4.56}, "fit": "9 cells of Cu(100) on 4 of CuMnAs(001), with [01-1] along [100], in 57.1 Å² and 111 atoms; the film is strained by −0.2% and −0.2% in the plane and +0.4% along its normal", "values": {"work_of_separation_J_per_m2": 3.33, "shortest_distance_across_A": 2.36, "contact_potential_eV": -0.11}, "standard_errors": {}, "definitions": {"work_of_separation_J_per_m2": "The energy to part the interface into two relaxed slabs, with the film still strained.", "shortest_distance_across_A": "The shortest distance between an atom of the substrate and one of the film.", "contact_potential_eV": "The film's work function less the substrate's, on the bare faces that join."}, "search": ["the learned potential PET-MAD, with D3's dispersion, relaxed 32 placings of 2 pairs of endings, and has a work of separation of 3.61 J/m² for this one", "CuMnAs ends, before relaxing and in one cell of its face, in Cu₂, As at 1.7 Å, Mn at 2.1 Å", "the potential has no spin, and was given Ti in place of Mn", "in the search, magnetic CuMnAs kept its bulk's structure throughout"], "other_endings": ["in the same DFT with CuMnAs ending in As, Mn at 0.5 Å, Mn at 2.5 Å, As at 3.0 Å, which ranks 1.18 J/m² behind: contact potential −0.66 eV and work of separation 2.19 J/m², with a bare work function of 5.22 eV for CuMnAs and Cu–As nearest across (its joined cell's furthest atom, of Mn, moved 0.16 Å)"], "bonding": "shortest distance across 2.36 Å (Cu–Cu, the film's atom first); contacts within 1.17 times their covalent radii and 0.7 Å of both atoms' shortest: Cu–Cu 42.1 per nm² at 2.36–2.67 Å", "magnetism": ["bulk CuMnAs is antiferromagnetic, with 4.0 µB on Mn, which came lowest from 8 collinear starts in VASP's r²SCAN before it was relaxed, by 18 meV for each magnetic atom; longer and non-collinear orders weren't tried, and the real crystal's may differ", "in our DFT code's spheres, which differ from VASP's, its magnetic atoms nearest the interface have 3.9 to 4.0 µB on Mn, against 3.9 µB on Mn at the bare face; inside the slab they have 3.9 µB on Mn", "CuMnAs's cells are counted as magnetic ones, and its slab's moments needn't cancel", "with spins started as in the bulk, the joined cell has 0.2 µB, and its parts 0.6"], "moments_of_the_structures_atoms_bohr_magnetons": [-0.09, 3.98, -3.9, 0.03, 0.01, 0.01, 0.01, 3.93, -3.89, 0.01, -0.01, -0.01, -0.09, 3.98, -3.89, 0.03, 0.01, 0.01, 0.01, 3.92, -3.88, 0.01, -0.01, -0.0, -0.09, 3.98, -3.89, 0.03, 0.01, 0.01, 0.01, 3.93, -3.88, 0.01, -0.0, -0.01, -0.09, 3.98, -3.89, 0.03, 0.01, 0.01, -0.0, 3.92, -3.95, 0.01, -0.0, -0.0, 0.0, 0.0, 0.0, 0.0, 0.0, 0.0, 0.0, 0.0, 0.0, 0.0, -0.0, -0.0, 0.0, 0.0, 0.0, 0.0, 0.0, 0.0, -0.0, 0.0, 0.0, 0.0, 0.0, 0.0, 0.0, 0.0, 0.0, 0.0, 0.0, 0.0, 0.0, 0.0, -0.0, 0.0, 0.0, 0.0, 0.0, 0.0, 0.0, -0.0, 0.0, 0.0, 0.0, 0.0, 0.0, 0.0, -0.0, 0.0, -0.01, 0.0, 0.0, 0.0, 0.0, 0.0, 0.0, 0.0, 0.0, 0.0, 0.0, 0.0, 0.0, 0.0, 0.0], "structure": {"cell_A": [[7.554, 0.0, 0.0], [0.0, 7.554, 0.0], [0.0, 0.0, 38.4]], "symbols": "As Mn Mn As Cu Cu As Mn Mn As Cu Cu As Mn Mn As Cu Cu As Mn Mn As Cu Cu As Mn Mn As Cu Cu As Mn Mn As Cu Cu As Mn Mn As Cu Cu As Mn Mn As Cu Cu Cu Cu Cu Cu Cu Cu Cu Cu Cu Cu Cu Cu Cu Cu Cu Cu Cu Cu Cu Cu Cu Cu Cu Cu Cu Cu Cu Cu Cu Cu Cu Cu Cu Cu Cu Cu Cu Cu Cu Cu Cu Cu Cu Cu Cu Cu Cu Cu Cu Cu Cu Cu Cu Cu Cu Cu Cu Cu Cu Cu Cu Cu Cu", "substrate_atoms": 48, "positions_from_the_learned_potential_A": [[0.0, 0.0, 7.44], [1.89, 1.89, 7.91], [0.0, 0.0, 9.92], [1.89, 1.89, 10.4], [0.0, 1.89, 12.05], [1.89, 0.0, 12.05], [0.0, 0.0, 13.71], [1.89, 1.89, 14.18], [0.0, 0.0, 16.19], [1.89, 1.89, 16.67], [0.0, 1.89, 18.32], [1.89, 0.0, 18.32], [0.0, 3.78, 7.44], [1.89, 5.67, 7.91], [0.0, 3.78, 9.92], [1.89, 5.67, 10.4], [0.0, 5.67, 12.05], [1.89, 3.78, 12.05], [0.0, 3.78, 13.71], [1.89, 5.67, 14.18], [0.0, 3.78, 16.19], [1.89, 5.67, 16.67], [0.0, 5.67, 18.32], [1.89, 3.78, 18.32], [3.78, 0.0, 7.44], [5.67, 1.89, 7.91], [3.78, 0.0, 9.92], [5.67, 1.89, 10.4], [3.78, 1.89, 12.05], [5.67, 0.0, 12.05], [3.78, 0.0, 13.71], [5.67, 1.89, 14.18], [3.78, 0.0, 16.19], [5.67, 1.89, 16.67], [3.78, 1.89, 18.32], [5.67, 0.0, 18.32], [3.78, 3.78, 7.44], [5.67, 5.67, 7.91], [3.78, 3.78, 9.92], [5.67, 5.67, 10.4], [3.78, 5.67, 12.05], [5.67, 3.78, 12.05], [3.78, 3.78, 13.71], [5.67, 5.67, 14.18], [3.78, 3.78, 16.19], [5.67, 5.67, 16.67], [3.78, 5.67, 18.32], [5.67, 3.78, 18.32], [7.52, 4.86, 30.96], [1.22, 3.6, 29.24], [7.52, 4.86, 27.45], [1.22, 3.6, 25.69], [7.52, 4.87, 23.93], [1.26, 3.62, 22.19], [7.5, 4.78, 20.44], [2.48, 4.86, 30.96], [3.74, 3.6, 29.24], [2.48, 4.86, 27.45], [3.74, 3.6, 25.69], [2.48, 4.86, 23.94], [3.74, 3.6, 22.14], [2.47, 4.9, 20.37], [5.0, 4.86, 30.96], [6.26, 3.6, 29.24], [5.0, 4.86, 27.45], [6.26, 3.6, 25.69], [5.0, 4.86, 23.94], [6.22, 3.61, 22.2], [4.99, 4.89, 20.37], [7.52, 2.34, 30.96], [1.22, 1.08, 29.24], [7.52, 2.34, 27.45], [1.22, 1.08, 25.69], [7.52, 2.34, 23.92], [1.22, 1.07, 22.16], [7.53, 2.39, 20.55], [2.48, 2.34, 30.96], [3.74, 1.08, 29.24], [2.48, 2.34, 27.45], [3.74, 1.08, 25.69], [2.48, 2.34, 23.94], [3.75, 1.13, 22.19], [2.45, 2.33, 20.33], [5.0, 2.34, 30.96], [6.26, 1.08, 29.24], [5.0, 2.34, 27.45], [6.26, 1.08, 25.69], [5.0, 2.34, 23.94], [6.27, 1.06, 22.15], [5.06, 2.34, 20.34], [7.52, 7.38, 30.96], [1.22, 6.12, 29.24], [7.52, 7.38, 27.45], [1.22, 6.12, 25.69], [7.52, 7.38, 23.93], [1.19, 6.13, 22.13], [7.53, 7.43, 20.14], [2.48, 7.38, 30.96], [3.74, 6.12, 29.24], [2.48, 7.38, 27.45], [3.74, 6.12, 25.69], [2.48, 7.38, 23.92], [3.74, 6.09, 22.21], [2.54, 7.37, 20.5], [5.0, 7.38, 30.96], [6.26, 6.12, 29.24], [5.0, 7.38, 27.45], [6.26, 6.12, 25.69], [5.01, 7.38, 23.93], [6.27, 6.13, 22.14], [4.94, 7.37, 20.48]], "relaxed_positions_A": [[0.0, 0.0, 7.44], [1.89, 1.89, 7.91], [0.0, 0.0, 9.92], [1.89, 1.89, 10.4], [0.0, 1.89, 12.05], [1.89, 0.0, 12.05], [-0.0, -0.01, 13.67], [1.89, 1.88, 14.22], [-0.01, -0.05, 16.1], [1.95, 1.92, 16.71], [-0.01, 1.65, 18.13], [1.7, -0.04, 18.15], [0.0, 3.78, 7.44], [1.89, 5.67, 7.91], [0.0, 3.78, 9.92], [1.89, 5.67, 10.4], [0.0, 5.67, 12.05], [1.89, 3.78, 12.05], [-0.0, 3.77, 13.71], [1.89, 5.65, 14.23], [-0.01, 3.74, 16.18], [1.95, 5.55, 16.72], [-0.01, 5.79, 18.16], [1.37, 3.7, 18.48], [3.78, 0.0, 7.44], [5.67, 1.89, 7.91], [3.78, 0.0, 9.92], [5.67, 1.89, 10.4], [3.78, 1.89, 12.05], [5.67, 0.0, 12.05], [3.78, -0.01, 13.71], [5.66, 1.88, 14.22], [3.77, -0.05, 16.18], [5.58, 1.92, 16.71], [3.76, 1.32, 18.46], [5.83, -0.04, 18.15], [3.78, 3.78, 7.44], [5.67, 5.67, 7.91], [3.78, 3.78, 9.92], [5.67, 5.67, 10.4], [3.78, 5.67, 12.05], [5.67, 3.78, 12.05], [3.77, 3.77, 13.75], [5.66, 5.65, 14.23], [3.77, 3.74, 16.33], [5.58, 5.55, 16.72], [3.76, 6.09, 18.48], [6.15, 3.7, 18.48], [7.52, 4.89, 30.92], [1.23, 3.63, 29.2], [7.52, 4.89, 27.41], [1.23, 3.63, 25.65], [7.52, 4.91, 23.86], [1.25, 3.64, 22.11], [7.53, 4.86, 20.34], [2.49, 4.89, 30.92], [3.75, 3.63, 29.2], [2.49, 4.89, 27.41], [3.75, 3.63, 25.65], [2.49, 4.89, 23.87], [3.75, 3.63, 22.06], [2.5, 4.91, 20.3], [5.01, 4.89, 30.92], [6.26, 3.63, 29.2], [5.01, 4.89, 27.41], [6.26, 3.63, 25.65], [5.01, 4.89, 23.87], [6.25, 3.64, 22.11], [5.0, 4.91, 20.3], [7.52, 2.37, 30.92], [1.23, 1.11, 29.2], [7.52, 2.37, 27.41], [1.23, 1.11, 25.65], [7.52, 2.36, 23.86], [1.22, 1.11, 22.05], [7.52, 2.45, 20.35], [2.49, 2.37, 30.92], [3.75, 1.11, 29.2], [2.49, 2.37, 27.41], [3.75, 1.11, 25.65], [2.49, 2.37, 23.87], [3.75, 1.14, 22.11], [2.48, 2.38, 20.29], [5.01, 2.37, 30.92], [6.26, 1.11, 29.2], [5.01, 2.37, 27.41], [6.26, 1.11, 25.65], [5.01, 2.37, 23.87], [6.28, 1.11, 22.05], [5.02, 2.39, 20.29], [7.52, 7.41, 30.92], [1.23, 6.15, 29.2], [7.52, 7.41, 27.41], [1.23, 6.15, 25.65], [7.52, 7.41, 23.86], [1.22, 6.17, 22.05], [7.53, 7.45, 20.12], [2.49, 7.41, 30.92], [3.75, 6.15, 29.2], [2.49, 7.41, 27.41], [3.75, 6.15, 25.65], [2.48, 7.41, 23.86], [3.75, 6.14, 22.11], [2.54, 7.42, 20.35], [5.01, 7.41, 30.92], [6.26, 6.15, 29.2], [5.01, 7.41, 27.41], [6.26, 6.15, 25.65], [5.02, 7.41, 23.86], [6.28, 6.17, 22.05], [4.96, 7.42, 20.35]], "largest_force_eV_per_A": 0.051}, "run_times": ["structure search with the learned potential PET-MAD and D3 (111 atoms): 166 s on 16 vCPUs (AMD EPYC).", "r²SCAN+rVV10 relaxation of a slab in our DFT code, 5 runs (48 to 111 atoms): 53 to 1,335 s each on 16 vCPUs (AMD EPYC, Intel Xeon).", "r²SCAN+rVV10 single point of a slab in our DFT code, 5 runs (48 to 111 atoms): 72 to 773 s each on 16 vCPUs (Intel Xeon)."]}